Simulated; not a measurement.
{"formula": "Ca2Pt4Ge3Sb", "space_group": "P-4m2", "property": "optical response and colour of a metal", "method": {"name": "r²SCAN", "program": "dft", "known_error": "In our tests on 21 metals, its reflectance near 633 nm missed the measured one by 4 percentage points in the median, but by 19 to 28 in copper, TiN and AuAl₂, and in an earlier test by 38 in VN."}, "notes": ["The spectrum is that of independent particles, without local fields or spin–orbit coupling. The free electrons' damping isn't calculated, but taken as 0.1 eV. The transitions between bands are smeared by 0.1 eV, and their lifetimes, which would smooth peaks and dips, are left out.", "A reflectance is a flat surface's at normal incidence, and the colour is that of its mirror reflection in daylight. They and ε are means over polarisations. The film is free-standing and has that mean ε, and the sunlight is AM1.5G. The sphere is far smaller than the wavelength, and a value for a range is a mean over photon energy.", "The lowest plasmon is taken as the first energy at which ε₁ rises through zero with an ε₂ under 2, or under 5 if that zero is sharp. The strongest peak of energy loss can lie far higher. Over 8 eV ε₁ often grazes zero, so the plasmon can be many eV wide, and another zero could have counted. Its energy hasn't been tested against measurement."], "values": {"unscreened_plasma_energy_of_free_electrons_eV": 4.61, "least_unscreened_plasma_energy_over_polarisations_eV": 2.28, "polarisation_of_plasmon_and_onset": "across c", "lowest_plasmon_eV": 14.63, "interband_onset_eV": null, "reflectance_percent": {"450 nm": 46, "550 nm": 52, "633 nm": 64, "650 nm": 66}, "permittivity_at_633_nm": {"ε1": -9.0, "ε2": 13}, "interband_ε2": {"0.5 eV": 54, "0.75 eV": 35, "1 eV": 35, "1.25 eV": 29, "1.5 eV": 21, "2 eV": 12, "3 eV": 6.0, "5 eV": 7.5}, "plasmonic_quality_−ε1/ε2_at_633_nm": 0.69, "colour_CIELAB": {"L*": 79, "a*": 3, "b*": 10, "C*": 10}, "sunlight_absorbed_by_an_opaque_piece_percent": 37, "daylight_through_a_10_nm_film_percent": 37, "width_of_hyperbolic_range_eV": 0.0, "absorption_of_a_small_sphere_in_water_um2_per_um3": {"400 to 700 nm": 28, "700 to 1350 nm": 5.0}, "mean_interband_ε2_from_800_to_2500_nm": 33}, "structure": {"cell": {"a": 4.388, "c": 10.268}, "sites": [["Ca", "2g", 0, 0.5, 0.2405], ["Pt", "1a", 0, 0, 0], ["Pt", "1b", 0.5, 0.5, 0], ["Pt", "2g", 0, 0.5, 0.6404], ["Ge", "1c", 0.5, 0.5, 0.5], ["Ge", "2g", 0, 0.5, 0.8778], ["Sb", "1d", 0, 0, 0.5]], "relaxed_in": "r²SCAN", "starting_structure": "a calculated one from the Alexandria database"}, "ground_state": {"method": "r²SCAN", "program": "dft", "energy_above_hull_meV_per_atom": 60, "magnetic_order": "none"}, "notes_on_the_results": {"notes": ["The free electrons' plasma energy is 4.61 eV (5.4 across c and 2.3 along c). The plasmon is given for light polarised across c, where the crystal conducts best. That polarisation's ε₁ first rises through zero at 3.06 eV, but with an ε₂ of 6.4 that is too damped to count as a plasmon. The lowest zero that is sharp, or has little loss, is the plasmon at 14.63 eV.", "Up to 8 eV, the mean ε₂ of the transitions between bands has local peaks of 8.1 at 3.7 eV and 7.9 at 5.4 eV. For light polarised across c, the ε₂ of the transitions between bands is already over 1 at 0.3 eV, the lowest energy that is looked at, so no onset is given. A clear window, in which it stays under 1 just above the plasmon, is looked for only where the plasmon lies under 5 eV.", "At 633 nm, depending on the polarisation, it reflects 63% across c and 67% along c, a contrast of 4 points.", "Between 0.5 and 5 eV, a small sphere of it in water absorbs with its most prominent peak at 2.92 eV, where its cross-section for each volume is 44 μm² per μm³ and ε is −1.6 + 5.2i for the polarisation that absorbs most. The sphere's plasmon needs ε₁ near −3.5 and a small ε₂.", "From 0.54 eV to 1.15 eV, ε₁ is negative for one polarisation and positive for another, and that is the widest of several such stretches. But to count as hyperbolic it has to be larger in size than ε₂ in both, and no such range is 0.05 eV wide. Within that stretch it comes nearest at 0.72 eV, where ε is −55 + 39i across c and 23 + 44i along c."]}, "run_times": {"this_property": ["r²SCAN single point with independent-particle optics (10 atoms, 294 k-points, 147-point k-mesh for the optics, 166 bands, k·p interpolation between the k-points): 2.8 min on 4 vCPUs (Intel Xeon)."]}}